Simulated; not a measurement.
{"formula": "Ba2TiSe2S2", "space_group": "I4/mmm", "property": "Seebeck coefficient against doping and temperature", "of": {"carriers": "holes"}, "method": {"name": "Boltzmann equation at a constant relaxation time, on HSE06's bands with spin–orbit coupling", "program": "The DFT code and BoltzTraP2 26.3.1", "known_error": "In our tests on five undoped semimetals at 300 K, it had the wrong sign in two, and missed the measured coefficients by 8 to 79 μV/K, while it gave another, Fe₂VAl, a false gap of about 1 eV. In later tests with the DFT code on ScAs and WSi₂, whose bands overlap by over 1 eV, it had the right signs, and missed their small coefficients by up to 7 μV/K. In our tests on 16 doped crystals with gaps under 1 eV in r²SCAN, it missed 66 measured coefficients by 20 μV/K in the median, and nine in ten by under 70. Our tests had bands that were fitted to HSE06's levels at fewer k-points. Our checks add no k-points between the lines that a note describes, so a value can occasionally be off by several times what they show, above all where many bands cross near an edge, as in a supercell."}, "notes": ["The undoped values hang on the gap, and the coefficient above all on the assumption that electrons and holes have the same relaxation time. At 300 K they hold only for a perfect crystal, since a real one's defects can outnumber so few carriers.", "Each mass is that of one parabolic band with as many holes and the same conductivity or Seebeck coefficient. Those are of the holes alone, and count the undoped crystal's own among them.", "The values without an axis are for grains of all orientations side by side.", "While one sign of carrier conducts, the coefficient depends on how the relaxation time changes with energy, and not on its length. The second set of values has scattering in proportion to the density of states, which in doped crystals missed measurements by more, nearly always falling short, and sometimes had the wrong sign.", "Doping only moves the Fermi level in the static crystal's bands, which is crude at 10²¹ per cm³. Phonon drag and polarons are left out, and whether the crystal can be so doped or so heated isn't calculated."], "caution": "Some of these results are doubtful; see the notes after them.", "structure": {"cell": {"a": 4.782, "c": 16.252}, "sites": [["Ba", "4e", 0, 0, 0.3616], ["Ti", "2a", 0, 0, 0], ["Se", "4e", 0, 0, 0.1615], ["S", "4c", 0, 0.5, 0]], "relaxed_in": "r²SCAN+rVV10", "starting_structure": "a guess, made by putting other elements into another crystal's structure, and relaxing or resizing it with learned potentials"}, "values": {"net_doping_per_cm3": [1e+18, 1e+19, 1e+20, 1e+21], "seebeck_coefficient_microvolt_per_K": {"300 K": [446, 255, 102, 62], "600 K": [-50, 322, 197, 113], "900 K": [-125, 6, 261, 151]}, "seebeck_coefficient_with_scattering_by_density_of_states_microvolt_per_K": {"300 K": [382, 192, 48, -26], "600 K": [-177, 216, 106, -8], "900 K": [-238, -179, 117, 21]}, "seebeck_coefficient_by_axis_microvolt_per_K": {"a": {"300 K": [450, 262, 120, 86], "600 K": [-281, 272, 241, 148], "900 K": [-232, -145, 287, 187]}, "c": {"300 K": [444, 252, 95, 36], "600 K": [486, 350, 172, 70], "900 K": [428, 389, 239, 103]}}, "conductivity_over_relaxation_time_1e18_per_ohm_m_s": {"300 K": [0.05, 0.48, 4.1, 25], "600 K": [0.18, 0.41, 3.5, 23], "900 K": [1.1, 0.96, 2.9, 21]}, "conductivity_over_relaxation_time_by_axis_1e18_per_ohm_m_s": {"a": {"300 K": [0.021, 0.2, 1.8, 19], "600 K": [0.19, 0.22, 1.9, 19], "900 K": [1.3, 1.0, 1.9, 18]}, "c": {"300 K": [0.11, 1.0, 8.6, 36], "600 K": [0.16, 0.79, 6.7, 32], "900 K": [0.52, 0.82, 4.8, 27]}}, "undoped_seebeck_coefficient_microvolt_per_K": {"300 K": -274, "600 K": -174, "900 K": -137}, "undoped_seebeck_coefficient_with_scattering_by_density_of_states_microvolt_per_K": {"300 K": -264, "600 K": -266, "900 K": -242}, "undoped_seebeck_coefficient_by_axis_microvolt_per_K": {"a": {"300 K": -607, "600 K": -345, "900 K": -238}, "c": {"300 K": 801, "600 K": 515, "900 K": 432}}, "undoped_conductivity_over_relaxation_time_1e18_per_ohm_m_s": {"300 K": 0.0024, "600 K": 0.2, "900 K": 1.1}, "undoped_conductivity_over_relaxation_time_by_axis_1e18_per_ohm_m_s": {"a": {"300 K": 0.0027, "600 K": 0.24, "900 K": 1.4}, "c": {"300 K": 0.0017, "600 K": 0.12, "900 K": 0.49}}, "undoped_carriers_of_each_sign_per_cm3": {"300 K": 1.6e+16, "600 K": 1.5e+18, "900 K": 9.4e+18}, "fermi_level_below_the_valence_band_top_eV": {"300 K": [-0.07, 0.0, 0.09, 0.3], "600 K": [-0.17, -0.08, 0.06, 0.26], "900 K": [-0.2, -0.17, -0.01, 0.22]}, "conductivity_mass_in_electron_masses": {"300 K": [0.57, 0.58, 0.69, 1.1], "600 K": [0.72, 0.73, 0.81, 1.2], "900 K": [0.95, 0.96, 1.0, 1.4]}, "seebeck_mass_in_electron_masses": {"300 K": [0.69, 0.71, 0.8, 2.1], "600 K": [0.89, 0.9, 1.0, 2.1], "900 K": [1.3, null, 1.4, 2.0]}, "highest_power_factor_over_relaxation_time_1e10_W_per_m_K2_s": {"300 K": 9.4, "600 K": 30, "900 K": 47}, "doping_at_that_power_factor_per_cm3": {"300 K": 1e+21, "600 K": 1e+21, "900 K": 1e+21}, "seebeck_coefficient_at_that_power_factor_microvolt_per_K": {"300 K": 62, "600 K": 113, "900 K": 151}, "with_a_coefficient_of_at_least_100_microvolt_per_K": {"highest_power_factor_over_relaxation_time_1e10_W_per_m_K2_s": {"300 K": 4.3}, "doping_at_that_power_factor_per_cm3": {"300 K": 6e+19}, "seebeck_coefficient_at_that_power_factor_microvolt_per_K": {"300 K": 128}}, "gap_of_these_bands_eV": 0.36}, "ground_state": {"method": "r²SCAN+rVV10", "program": "dft", "energy_above_hull_meV_per_atom": 0, "magnetic_order": "none"}, "notes_on_the_results": {"notes": ["HSE06's levels were calculated at every k-point. A rough fit to them, from r²SCAN's bands, served only to choose the first of those k-points.", "The bands have a gap of 0.36 eV, against next to no gap or overlap in r²SCAN with spin–orbit coupling.", "Within 0.3 eV of their top, the valence bands have maxima at Γ (one valley), at Γ (one valley, 0.15 eV lower), at a point near k = (0.39, 0.39, 1) (4 valleys, 0.29 eV lower) and at the zone-boundary point k = (0.5, 0.5, 0.5) (2 valleys, 0.29 eV lower). Here k is in the reciprocal axes of the conventional cell. Valleys with a barrier of under 15 meV between them count as one. Where two bands cross, the interpolation can make the crossing look like a valley.", "The sums count the calculated bands' states within 1.2 eV of the band edges, with BoltzTraP2's limit on the Fermi function's argument (fd._FD_XMAX) set to 60. For the second set, our script finds the mean squared velocity at each energy in bins of 0.005 meV, on up to eight randomly shifted k-meshes.", "BoltzTraP2 interpolated the bands from 330 k-points that symmetry leaves distinct, and misses further points near the edges by about 1 meV. The crystal's lattice planes lie up to 8.1 Å apart, so each k-point near a band edge was put on a line of 12 across the zone, at right angles to those planes. As a check, the sums were repeated with lines of half as many, and with a Fourier series that is smoother from one line to the next, each time with other random shifts. That changes the given tables of Seebeck coefficients and conductivities by 5% or less, with a coefficient's size taken as at least 86 μV/K and at most 500. A Seebeck mass is also null where the coefficient is under 10 μV/K in size.", "The undoped crystal's own electrons and holes change the coefficient by 10 μV/K or more up to 10¹⁹ per cm³ at 600 K and up to 10²⁰ at 900 K, and the second set's often at heavier doping and lower temperature too. Those values, of which some even have their sign reversed, hang on the gap, and on giving electrons and holes the same relaxation time.", "The highest power factor is sought among the dopings of 10¹⁷ to 10²¹ per cm³ that give the coefficient the carriers' own sign, and leave the Fermi level within 0.5 eV of the gap. At 300, 600 and 900 K it is still rising at one of those limits. At 300 K its coefficient is under 100 μV/K in size, so the carriers' own conduction of heat would leave a poor thermoelectric.", "The remaining notes are on the crystal's structure and ground state.", "In r²SCAN+rVV10, a gap as narrow as this crystal's is often half the real one, or less."]}, "run_times": {"this_property": ["r²SCAN single point, 2 runs (7 atoms): 7 s (75 k-points) and 15 s (512 k-points) on 4 vCPUs (AMD EPYC).", "r²SCAN single point with band energies, 2 runs (7 atoms, 243 k-points): 12 s (bands at 13 k-points) and 24 s (bands at 127 k-points) on 4 vCPUs (AMD EPYC).", "r²SCAN+SOC single point with band energies, 6 runs (7 atoms, 288 k-points): from 10 s (bands at 4 k-points) to 38 s (bands at 30 k-points) on 16 vCPUs, summing to 2.1 min.", "Gaussian-process model of a hybrid's correction to the bands, 4 runs: 1 to 2 s each on 4 vCPUs (AMD EPYC), summing to 5 s.", "HSE06+SOC single point with band energies, 3 runs (7 atoms, 32 k-points, light settings): from 88 s (bands at 16 k-points) to 2.3 min (bands at 21 k-points) on 16 vCPUs (Intel Xeon), summing to 5.8 min.", "HSE06+SOC single point with band energies, 2 runs (7 atoms, 32 k-points, light settings): 9.9 min (bands at 168 k-points) and 10 min (bands at 194 k-points) on 16 vCPUs (Intel Xeon).", "BoltzTraP2, band interpolation and Boltzmann transport, 3 runs (7 atoms, 7 bands): from 17 s (330 irreducible k-points) to 19 s (233 irreducible k-points) on 4 vCPUs (AMD EPYC), summing to 54 s.", "BoltzTraP2, band interpolation and search for valleys (7 atoms, 7 bands, 162 irreducible k-points): 6 s on 4 vCPUs (AMD EPYC).", "Together these used 7.5 vCPU-hours."]}}